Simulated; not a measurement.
{"formula": "Ta3Nb4Co6", "space_group": "R-3m", "property": "magnetic ground state among collinear orders", "method": {"name": "r²SCAN", "program": "dft", "known_error": "On metals of V to Ni other than oxides and halides in our tests, it told rightly whether a magnet has a net moment or is an antiferromagnet in 82 of 96, made strong magnets' net moments 14% too large on average, and gave moments to 13 of 22 that have no magnetic order. Its competing phases and elements may have used any of our builds. Put on one zero, their energies agreed within 0.13 meV per atom in nine of ten, but about one magnetic run in fifty ended in another state."}, "notes": ["The moments are spins alone, and a site's is that within a sphere whose radius is about 0.4 of its atom's shortest bond.", "The values with spin–orbit coupling rest on a further run, with no atom moved and the spins started along c. All the others leave it out.", "r²SCAN puts the magnetic metals Cr, Fe and Co too low in energy beside many of their compounds, so one that has been made can seem unstable, most of all where that element is among its competing phases.", "Plain r²SCAN's moments in the antiferromagnetic metals that we tested were about right where the measured ones are large, but 1 to 2 μB too high where those are about 2 μB or less. Plain r²SCAN also gives moments, small or large, to many metals that have no magnetic order."], "caution": "Some of these results are doubtful; see the notes after them.", "structure": {"cell": {"a": 4.968, "c": 26.012}, "sites": [["Ta", "3a", 0, 0, 0], ["Ta", "6c", 0, 0, 0.3463], ["Nb", "6c", 0, 0, 0.1654], ["Nb", "6c", 0, 0, 0.4507], ["Co", "18h", 0.1615, 0.8385, 0.7441]], "relaxed_in": "r²SCAN", "starting_structure": "a calculated one from the Open Quantum Materials Database"}, "values": {"magnetic_order": "antiferromagnetic", "kind_of_order_is_decided_in_this_method": false, "net_moment_μB_per_formula_unit": 0.0, "site_moments_μB": {"Co": [1.0, -1.0, 0.89, -0.89]}, "with_spin_orbit": {"sizes_of_spin_moments_μB": {"Co": {"from": 0.88, "to": 1.0}}}, "without_it_on_the_same_k_points": {"sizes_of_spin_moments_μB": {"Co": {"from": 0.9, "to": 1.01}}}, "list_of_orders": [{"order": "the ground state's order (spins opposed in 2/3 of the Co–Co pairs at 2.41 Å, none at 2.55 Å and 1/3 at 4.63 Å)", "energy_meV_per_magnetic_atom": -7.1}, {"order": "spins opposed in 2/3 of the Co–Co pairs at 2.41 Å, 2/3 at 2.55 Å and 1/3 at 4.63 Å (0.7 μB on Co)", "energy_meV_per_magnetic_atom": -4.6}, {"order": "spins opposed in 2/3 of the Co–Co pairs at 2.41 Å, 2/3 at 2.55 Å and none at 4.63 Å (0.5 to 0.8 μB on Co)", "energy_meV_per_magnetic_atom": -4.3}, {"order": "spins opposed in 2/3 of the Co–Co pairs at 2.41 Å, 2/3 at 2.55 Å and 2/3 at 4.63 Å (0.4 to 0.7 μB on Co)", "energy_meV_per_magnetic_atom": -3.9}, {"order": "no moments", "energy_meV_per_magnetic_atom": 0}]}, "ground_state": {"method": "r²SCAN", "program": "dft", "energy_above_hull_meV_per_atom": 49}, "notes_on_the_results": {"notes": ["By their coarse meshes of k-points, the list's energies can be several meV off.", "Another structure of this formula, one from OQMD in space group R-3m too but with its atoms arranged differently, lies 15 meV per atom below the crystal.", "The magnetic order is undecided, since the lowest states are too close to rank with confidence. One of them has a net moment of 1.3 μB per formula unit, and the values are for another. Spins are opposed in 2/3 of the Co–Co pairs at 2.41 Å and in none at 2.56 Å.", "This is the lowest state found from 13 collinear starts. The list's distances and energies, per Co, are from rougher runs with fewer k-points, on the structure relaxed from parallel spins. With the two compared states relaxed and with the full k-points, this state lies 9.5 meV per Co below the state without moments. The list leaves out further states, from −3.2 up.", "In its magnetic order, a distortion strains the crystal by up to 0.5% and shifts atoms by up to 0.01 Å, which is averaged out in the structure that is given."]}}